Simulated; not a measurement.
{"formula": "K2Be2Si3O9", "space_group": "P2_1/c", "property": "band gap", "method": {"name": "HSE06, without phonons or spin–orbit coupling, but for the values that name the coupling", "program": "dft"}, "notes": ["HSE06's band edges were sought on its k-mesh, at points where the ground state's bands lie at or near their edges, and where its own levels pointed to a narrower gap. So a place that symmetry doesn't fix is usually taken from those bands, and is only rough.", "Coordinates of k are in the reciprocal axes of the conventional cell."], "structure": {"cell": {"a": 10.213, "b": 6.909, "c": 12.119, "beta": 106.83}, "sites": [["K", "4e", 0.0394, 0.1283, 0.3565], ["K", "4e", 0.4401, 0.6111, 0.8525], ["Be", "4e", 0.0703, 0.5907, 0.4577], ["Be", "4e", 0.4358, 0.5725, 0.5575], ["Si", "4e", 0.2429, 0.1809, 0.1269], ["Si", "4e", 0.2576, 0.0314, 0.8183], ["Si", "4e", 0.2617, 0.6141, 0.0799], ["O", "4e", 0.0994, 0.0731, 0.0667], ["O", "4e", 0.1211, 0.6984, -0.0008], ["O", "4e", 0.123, 0.5063, 0.3561], ["O", "4e", 0.2421, 0.2461, 0.7563], ["O", "4e", 0.2594, 0.1221, 0.555], ["O", "4e", 0.264, 0.626, 0.2173], ["O", "4e", 0.3739, 0.049, 0.1406], ["O", "4e", 0.3983, 0.0187, 0.9219], ["O", "4e", 0.3984, 0.7021, 0.0599]], "relaxed_in": "r²SCAN", "starting_structure": "a measured one from the Crystallography Open Database"}, "values": {"band_gap_eV": 6.67, "gap_type": "indirect", "valence_top_at": "near k = (0.25, 0.41, −0.4)", "conduction_bottom_at": "Γ", "least_direct_gap_eV": 6.71, "least_direct_gap_at": "Γ", "band_gap_with_spin_orbit_eV": 6.67}, "ground_state": {"method": "r²SCAN", "program": "dft", "energy_above_hull_meV_per_atom": 0, "band_gap_eV": 5.54, "magnetic_order": "none"}, "notes_on_the_results": {"notes": ["Spin–orbit coupling doesn't change the gap in r²SCAN on this structure, and so is taken not to change HSE06's."], "on_the_method": {"known_error": "In our tests on 19 crystals other than halides to which it gave over 6 eV, HSE06 missed the measured gap, mostly an edge of absorption, by 0.65 eV on average, and was usually too narrow."}}, "run_times": {"this_property": ["HSE06 single point with band energies (64 atoms, 8 k-points, bands at 5 k-points): 39 s on 32 vCPUs (AMD EPYC).", "r²SCAN+SOC single point with band energies (64 atoms, 12 k-points, with a search for the band edges over many further k-points): 51 s on 16 vCPUs (AMD EPYC).", "Together these used 34 vCPU-minutes.", "Of these, the runs added for a study of the band edges with spin–orbit coupling (methods run: r²SCAN+SOC) used 14 vCPU-minutes.", "A calculation may also rest on runs that weren't added for it."]}}